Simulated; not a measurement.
{"series": "As on N's site in GaN, at each charge, as a scatterer of heat", "what_changes": "the charge", "about": "These values are gathered from the members' own records, and the series may have further members that aren't given here. A pair of members is compared in the methods that have both. The methods disagree on it if two put it in opposite orders, each by more than any stated margin, and it's otherwise too close to tell if one is within that margin. Signs are counted likewise. A percentage is null where the mean size is within the margin. Agreement between methods doesn't show that they're right.", "quantities": [{"quantity": "the thermal resistivity that 1e20 defects per cm³ add at 300 K, in m K/kW", "methods_and_checks": ["Each value is from VASP's force constants in that method, our T-matrix for one defect, and phono3py's Boltzmann equation, with our own sum over the three lowest branches. HSE06 and PBEsol take part of their force constants from r²SCAN, so the three aren't independent. Scattering by free carriers is left out, and for dopants that give them the measured added resistivity is typically four times r²SCAN's. For other impurities r²SCAN's is typically off by a factor of 1.6, either way. Both missed our pass mark of 1.5. Defects nearly always lower the conductivity, so the tally of signs says little here."], "members": [{"member": "a charge of +1", "note": "It's rough in r²SCAN and HSE06, for a reason that its own record gives.", "r²SCAN": 7.33, "HSE06": 8.96}, {"member": "a charge of 0", "r²SCAN": 3.91, "HSE06": 3.84, "PBEsol": 4.23}], "agreement": {"all methods": {"on_each_member's_sign": {"agree": 2, "disagree": 0}, "on_each_pair's_order": {"agree": 1, "disagree": 0}}, "HSE06 against r²SCAN": {"on_each_member's_sign": {"agree": 2, "disagree": 0}, "on_each_pair's_order": {"agree": 1, "disagree": 0}, "mean_difference": 0.78, "mean_absolute_difference_as_percent_of_the_mean_size": 15.1, "mean_absolute_difference_in_changes_between_members_as_percent_of_their_mean_size": 49.7}}}, {"quantity": "the fall in the conductivity, as a mean over directions, at 300 K with 1e20 defects per cm³, in per cent", "methods_and_checks": ["Each value is from VASP's force constants in that method, our T-matrix for one defect, and phono3py's Boltzmann equation, with our own sum over the three lowest branches. HSE06 and PBEsol take part of their force constants from r²SCAN, so the three aren't independent. Scattering by free carriers is left out, and for dopants that give them the measured added resistivity is typically four times r²SCAN's. For other impurities r²SCAN's is typically off by a factor of 1.6, either way. Both missed our pass mark of 1.5. Defects nearly always lower the conductivity, so the tally of signs says little here."], "members": [{"member": "a charge of +1", "note": "It's rough in r²SCAN and HSE06, for a reason that its own record gives.", "r²SCAN": 63.4, "HSE06": 67.7}, {"member": "a charge of 0", "r²SCAN": 48.0, "HSE06": 47.4, "PBEsol": 48.3}], "agreement": {"margin": 1.0, "all methods": {"on_each_member's_sign": {"agree": 2, "disagree": 0}, "on_each_pair's_order": {"agree": 1, "disagree": 0}}, "HSE06 against r²SCAN": {"on_each_member's_sign": {"agree": 2, "disagree": 0}, "on_each_pair's_order": {"agree": 1, "disagree": 0}, "mean_difference": 1.85, "mean_absolute_difference_as_percent_of_the_mean_size": 4.4, "mean_absolute_difference_in_changes_between_members_as_percent_of_their_mean_size": 31.8}}}, {"quantity": "the guest's mean stiffness against being moved alone, as a change in per cent from that of the atom that it replaces", "methods_and_checks": ["Each value is from VASP's force constants in that method, our T-matrix for one defect, and phono3py's Boltzmann equation, with our own sum over the three lowest branches. HSE06 and PBEsol take part of their force constants from r²SCAN, so the three aren't independent. Scattering by free carriers is left out, and for dopants that give them the measured added resistivity is typically four times r²SCAN's. For other impurities r²SCAN's is typically off by a factor of 1.6, either way. Both missed our pass mark of 1.5."], "members": [{"member": "a charge of +1", "note": "It's rough in r²SCAN and HSE06, for a reason that its own record gives.", "r²SCAN": -8.0, "HSE06": -13.0}, {"member": "a charge of 0", "r²SCAN": 13.0, "HSE06": 13.0, "PBEsol": 13.0}], "agreement": {"margin": 2.0, "all methods": {"on_each_member's_sign": {"agree": 2, "disagree": 0}, "on_each_pair's_order": {"agree": 1, "disagree": 0}}, "HSE06 against r²SCAN": {"on_each_member's_sign": {"agree": 2, "disagree": 0}, "on_each_pair's_order": {"agree": 1, "disagree": 0}, "mean_difference": -2.5, "mean_absolute_difference_as_percent_of_the_mean_size": 23.8, "mean_absolute_difference_in_changes_between_members_as_percent_of_their_mean_size": 23.8}}}]}